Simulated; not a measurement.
{"formula": "LaMgPd", "space_group": "P-62m", "property": "electron–phonon coupling and superconductivity", "method": {"name": "Harmonic phonons and their coupling to the electrons by linear response in r²SCAN, without spin–orbit coupling, and then the isotropic Eliashberg equations, with an assumed μ* of 0.13, the conventional value (arXiv:cond-mat/9604124), which we take at the phonons' root mean square energy", "program": "dft", "known_error": "In our tests on 39 superconductors it gave 0.3 to 5.5 times the measured transition temperature, and typically 1.3 times, on 20 its λ was typically 1.5 times the value inferred from experiment, and a few metals that hardly superconduct, or don't, got transitions of up to 12 K."}, "notes": ["The mesh of phonons stands for a supercell 12 Å wide. The electrons' smearing of 0.4 eV, with which the phonons were calculated, can hide a weak charge-density wave. For the sums over the Fermi surface, the phonons and their coupling were interpolated onto a much denser mesh.", "Spin fluctuations are left out, and if they are strong here they would lower the transition, or remove it.", "Our own script gets the gap at 0 K, which is Δ and not 2Δ, from the isotropic transition by Mitrović's fit, the coherence length from that gap, and the penetration depth from λ and the plasma energy, as means over directions for a crystal without defects."], "structure": {"cell": {"a": 7.764, "c": 4.145}, "sites": [["La", "3f", 0.4181, 0, 0], ["Mg", "3g", 0.7673, 0, 0.5], ["Pd", "1a", 0, 0, 0], ["Pd", "2d", "1/3", "2/3", 0.5]], "relaxed_in": "r²SCAN", "starting_structure": "a calculated one from the Materials Project"}, "values": {"electron_phonon_coupling_lambda": 0.57, "lambda_by_the_element_that_moves": {"La": 0.25, "Mg": 0.07, "Pd": 0.25}, "three_lowest_branches_share_of_lambda_percent": 24, "most_strongly_coupled_share_of_the_zone_that_gives_half_of_lambda_percent": 46, "superconducting_temperature_K": 1.3, "superconducting_temperature_at_other_mu_star_K": {"0.10": 2.0, "0.16": 0.79}, "superconducting_temperature_anisotropic_K": 1.4, "superconducting_temperature_by_mcmillans_formula_K": 1.5, "superconducting_temperature_by_allen_and_dynes_formula_K": 1.5, "superconducting_gap_meV": 0.2, "gap_spread_percent": 23, "london_penetration_depth_nm": 81, "coherence_length_nm": 230, "sommerfeld_coefficient_with_phonon_enhancement_mJ_per_K2_per_mol_of_formula_units": 8.3, "states_of_both_spins_at_fermi_level_per_eV_per_atom": 0.75, "plasma_energy_eV": 3.1, "root_mean_square_fermi_speed_1e6_m_per_s": 0.34, "coupling_weighted_logarithmic_mean_phonon_energy_meV": 9.6, "coupling_weighted_root_mean_square_phonon_energy_meV": 12, "lambda_times_mean_square_phonon_energy_meV2": 85, "phonon_energy_below_which_half_of_lambda_lies_meV": 9.5, "highest_phonon_energy_meV": 33}, "ground_state": {"method": "r²SCAN", "program": "dft", "energy_above_hull_meV_per_atom": 0, "magnetic_order": "none"}, "notes_on_the_results": {"notes": ["The anisotropic transition temperature is from equations that let the gap vary over the Fermi surface, and follow the density of states away from the Fermi level. At a quarter of that temperature, the middle 90% of the states at the Fermi level have gaps of 0.18 to 0.23 meV, a spread of 23% of their mean.", "With an eighth of the points on the mesh for the Fermi surface, λ comes out within 1%, and the transition within 0.1 K. The density of states on the mesh for the Fermi surface is 4% above the converged one, so λ is probably about as much too high. The figure that is given for the states at the Fermi level is the converged one, and not the mesh's. The phonons' own mesh wasn't refined. At q = (0, 0, 0.5) and q = (0.5, 0, 0.5) in the reciprocal axes of the cell that is given, where a distortion would double the primitive cell, the phonons are merely interpolated, so an instability there could be missed.", "The remaining notes are on the crystal's structure and ground state.", "An estimate puts this formula's other structure higher. It rests on a stored DFT result in the DFT code's r²SCAN+rVV10, shifted by a fit to the scale of the DFT code's r²SCAN. Only the shift depends on a structure that a learned potential relaxed."]}, "run_times": {"this_property": ["r²SCAN single point, 2 runs (9 atoms): 10 s (54 k-points) and 27 s (588 k-points) on 4 vCPUs (AMD EPYC).", "r²SCAN relaxation (9 atoms, 225 k-points, 2 steps): 18 s on 4 vCPUs (AMD EPYC).", "r²SCAN DFPT electron–phonon coupling with its ground state, Boltzmann resistivity and Eliashberg equations (9 atoms, 324 k-points, 12-point q-mesh, 6,144-point fine k- and q-mesh): 12 min on 60 vCPUs (Intel Xeon).", "Together these used 12 vCPU-hours."]}}